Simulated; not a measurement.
{"material": "amorphous Y₀.₈Ca₀.₂O₁.₄ on GaN", "family": "amorphous insulators on GaN and silicon carbide", "design": {"channel": "GaN", "host": "Y", "guest": "Ca", "share": 0.2, "nitrogen": 0}, "what": "one cell of amorphous Y₀.₈Ca₀.₂O₁.₄", "formula": "Ca8Y32O56", "method": "Quenched from the melt with the learned potential PET-MAD, which also gave the vibrations, and relaxed with its cell in r²SCAN (our DFT code). The gap with vibrations is from one snapshot, so its difference from the gap at rest is noisy. A gap is at Γ. It passes over one filled level for every 20 anions, and up to as many empty ones that are spread over fewer than ten atoms. The optical permittivity is from r²SCAN in VASP.", "check_against_measurements": {"summary": "Barriers for holes were compared with 18 photoemission values from three groups, mostly of simple oxides on GaN. A change of insulator within one group's values was 0.63 eV off, against 1.03 eV for predicting no change, but among the metal oxides alone it was hardly better than predicting no change. Barriers for electrons failed the same check (1.6 eV off, no better than no change), and oxynitrides, the interface's own dipole and the other properties are unchecked.", "properties": {"barrier for holes": {"bar": "missed, with an error in a change of 0.63 eV, where 0.5 was allowed and predicting no change gives 1.03", "least_change_taken_as_resolved": "0.65 eV"}}, "failed": {"barrier for electrons": "an error in a change of 1.63 eV, against a bar of 0.50 and 1.60 for predicting no change"}}, "known_limit": "Against 12 measured cases on GaN and SiC, ten of this method's conduction edges were within about 0.8 eV, as often high as low. MgO's was about 3 eV too low, and that of an oxide of Al and Ti 1.5 eV too high. So a change in the barrier for electrons between insulators was no better than predicting none.", "caveats": ["By our own rule, a cell is partly crystallised if its cations' strongest Bragg peak is over half a perfect crystal's. Glassy ones have 0.15 to 0.4 of it, and some lie between.", "The hybrid's gaps of these glasses can miss those of real films by about 2 eV either way. Silica's is 9.9 eV against a measured 8.9 (Afanas'ev and Stesmans, 2000), and MgO's barriers on GaN are 2.3 eV for holes and 0.1 for electrons, against a measured 1.2 and 2.8 (Supardan and colleagues, 2019)."], "quench_ps": 13.8, "partly_crystallised": false, "density_g_cm3": 4.488, "optical_permittivity_zz": 3.649, "gap_ev": {"r2scan": 3.901, "hse06": 4.879, "dielectric_dependent_pbe0": 5.822, "dielectric_dependent_pbe0_with_vibrations": 5.628}, "cations": {"Ca": {"anions_around": 5.25, "median_bond_angstrom": 2.331}, "Y": {"anions_around": 5.938, "median_bond_angstrom": 2.269}}, "largest_force_left_ev_angstrom": 0.036, "structure_from_learned_potential": {"lattice_angstrom": [[11.523, 0.0, 0.0], [0.0, 11.523, 0.0], [0.0, 0.0, 11.523]], "sites_fractional": [["O", 0.9419, 0.9675, 0.5601], ["O", 0.5064, 0.7957, 0.7396], ["Ca", 0.2848, 0.1715, 0.7311], ["Ca", 0.9286, 0.4425, 0.0541], ["O", 0.0794, 0.761, 0.756], ["Y", 0.5826, 0.4257, 0.9176], ["Y", 0.6673, 0.7094, 0.623], ["O", 0.9008, 0.6561, 0.006], ["Y", 0.2476, 0.9206, 0.0892], ["Y", 0.6971, 0.9964, 0.1276], ["O", 0.2628, 0.9757, 0.6668], ["Y", 0.4422, 0.6292, 0.4122], ["O", 0.5891, 0.967, 0.9842], ["Ca", 0.4652, 0.1084, 0.9443], ["Y", 0.7451, 0.427, 0.6487], ["O", 0.2336, 0.0119, 0.3757], ["Y", 0.9325, 0.8099, 0.6555], ["O", 0.6265, 0.6586, 0.9925], ["O", 0.0971, 0.8675, 0.9729], ["O", 0.735, 0.3063, 0.2769], ["Y", 0.7672, 0.9345, 0.455], ["O", 0.75, 0.0899, 0.7676], ["Y", 0.4558, 0.6689, 0.8639], ["Y", 0.1421, 0.1657, 0.292], ["Y", 0.6132, 0.1613, 0.6457], ["O", 0.3316, 0.3149, 0.6029], ["Ca", 0.2357, 0.8878, 0.8325], ["O", 0.6104, 0.319, 0.757], ["O", 0.1099, 0.8371, 0.2076], ["O", 0.4953, 0.0577, 0.7563], ["Y", 0.6694, 0.4792, 0.352], ["O", 0.4317, 0.5148, 0.0484], ["Ca", 0.1885, 0.4578, 0.2463], ["Y", 0.0425, 0.3601, 0.7835], ["Y", 0.4455, 0.3354, 0.1622], ["Y", 0.9172, 0.3516, 0.3234], ["O", 0.8121, 0.8556, 0.1761], ["Y", 0.4354, 0.9903, 0.3387], ["O", 0.3992, 0.8183, 0.4555], ["O", 0.749, 0.1193, 0.5042], ["Y", 0.4405, 0.9288, 0.6119], ["Y", 0.7774, 0.6229, 0.8654], ["Y", 0.8021, 0.2198, 0.8962], ["Y", 0.4402, 0.6889, 0.1403], ["O", 0.2749, 0.0603, 0.9483], ["O", 0.9781, 0.2639, 0.935], ["O", 0.2442, 0.3083, 0.3561], ["O", 0.2127, 0.3004, 0.8549], ["O", 0.2697, 0.3349, 0.0948], ["O", 0.6433, 0.9025, 0.5886], ["O", 0.8395, 0.0707, 0.0386], ["O", 0.8677, 0.3064, 0.721], ["O", 0.4831, 0.4325, 0.3221], ["O", 0.7748, 0.4278, 0.9281], ["Y", 0.1425, 0.2127, 0.0134], ["Ca", 0.9094, 0.1577, 0.602], ["O", 0.084, 0.4932, 0.9378], ["O", 0.0856, 0.4902, 0.6362], ["Y", 0.2122, 0.7971, 0.3531], ["O", 0.596, 0.5684, 0.5163], ["O", 0.4641, 0.1691, 0.2637], ["O", 0.1111, 0.0665, 0.1339], ["O", 0.6418, 0.9989, 0.3134], ["Y", 0.4705, 0.4418, 0.641], ["Y", 0.2772, 0.4582, 0.9352], ["O", 0.0968, 0.7283, 0.5068], ["O", 0.8525, 0.5899, 0.6798], ["O", 0.0418, 0.318, 0.182], ["O", 0.6241, 0.5658, 0.7565], ["O", 0.3745, 0.8638, 0.2158], ["O", 0.8272, 0.5242, 0.2304], ["O", 0.5525, 0.27, 0.0178], ["O", 0.8235, 0.4436, 0.4739], ["O", 0.3493, 0.5699, 0.5638], ["O", 0.5912, 0.6538, 0.2623], ["Y", 0.1981, 0.6395, 0.651], ["Y", 0.7537, 0.6764, 0.1484], ["O", 0.0191, 0.2113, 0.425], ["O", 0.7796, 0.7959, 0.7749], ["O", 0.5962, 0.3191, 0.5205], ["Y", 0.6389, 0.1859, 0.3706], ["O", 0.2586, 0.6397, 0.8377], ["Y", 0.9747, 0.9327, 0.1006], ["Y", 0.1524, 0.3471, 0.5202], ["Y", 0.6498, 0.9332, 0.8093], ["Ca", 0.4115, 0.271, 0.4352], ["O", 0.0571, 0.4704, 0.3922], ["O", 0.8223, 0.7491, 0.5044], ["O", 0.423, 0.4737, 0.8177], ["O", 0.1023, 0.2111, 0.6513], ["Ca", 0.1284, 0.0283, 0.5429], ["O", 0.3591, 0.7854, 0.9896], ["O", 0.3033, 0.6363, 0.277], ["Y", 0.9523, 0.5838, 0.5015], ["Y", 0.0768, 0.6842, 0.9269], ["O", 0.4831, 0.0882, 0.5027]]}, "structure_after_r2scan": {"lattice_angstrom": [[11.583, 0.29, -0.384], [0.29, 10.876, 0.023], [-0.384, 0.023, 11.95]], "sites_fractional": [["O", 0.9317, 0.9802, 0.5352], ["O", 0.5056, 0.7927, 0.7329], ["Ca", 0.2443, 0.1679, 0.7385], ["Ca", 0.9313, 0.4507, 0.0455], ["O", 0.0462, 0.7951, 0.723], ["Y", 0.5794, 0.4013, 0.9712], ["Y", 0.64, 0.7239, 0.6046], ["O", 0.8783, 0.6668, 0.9838], ["Y", 0.2456, 0.9184, 0.0795], ["Y", 0.6923, 0.0554, 0.1255], ["O", 0.2572, 0.9633, 0.6703], ["Y", 0.4465, 0.5857, 0.4328], ["O", 0.5934, 0.9732, 0.9952], ["Ca", 0.4667, 0.1235, 0.9257], ["Y", 0.7382, 0.4291, 0.6109], ["O", 0.2458, 0.9886, 0.3944], ["Y", 0.873, 0.8815, 0.6795], ["O", 0.6184, 0.6535, 0.9708], ["O", 0.0809, 0.8694, 0.9657], ["O", 0.7518, 0.2998, 0.2812], ["Y", 0.7703, 0.9372, 0.4357], ["O", 0.7761, 0.0283, 0.7827], ["Y", 0.4513, 0.6785, 0.8658], ["Y", 0.1867, 0.1608, 0.297], ["Y", 0.6483, 0.1313, 0.6474], ["O", 0.3248, 0.2879, 0.6188], ["Ca", 0.2123, 0.8854, 0.8306], ["O", 0.5834, 0.2703, 0.8293], ["O", 0.1147, 0.8272, 0.1932], ["O", 0.5124, 0.044, 0.7531], ["Y", 0.694, 0.5019, 0.324], ["O", 0.4387, 0.4971, 0.0764], ["Ca", 0.1738, 0.478, 0.2462], ["Y", 0.0308, 0.3893, 0.7732], ["Y", 0.4221, 0.3286, 0.1864], ["Y", 0.9341, 0.36, 0.3103], ["O", 0.8139, 0.8832, 0.177], ["Y", 0.4527, 0.9739, 0.3451], ["O", 0.4544, 0.7925, 0.4747], ["O", 0.7489, 0.1309, 0.4898], ["Y", 0.431, 0.9407, 0.6144], ["Y", 0.7568, 0.5861, 0.8491], ["Y", 0.806, 0.2117, 0.8793], ["Y", 0.4436, 0.6817, 0.1503], ["O", 0.2668, 0.0623, 0.9385], ["O", 0.9792, 0.2749, 0.9124], ["O", 0.2568, 0.3376, 0.363], ["O", 0.2137, 0.3201, 0.8587], ["O", 0.256, 0.3521, 0.0962], ["O", 0.6716, 0.9237, 0.5884], ["O", 0.8413, 0.0926, 0.0362], ["O", 0.8106, 0.2618, 0.6958], ["O", 0.5205, 0.4018, 0.3372], ["O", 0.7633, 0.4069, 0.9485], ["Y", 0.1389, 0.2247, 0.0116], ["Ca", 0.9233, 0.1857, 0.5535], ["O", 0.0798, 0.5149, 0.9351], ["O", 0.1016, 0.5134, 0.6317], ["Y", 0.2261, 0.7915, 0.3341], ["O", 0.6303, 0.574, 0.4836], ["O", 0.3949, 0.1551, 0.2794], ["O", 0.1243, 0.0743, 0.1372], ["O", 0.6345, 0.0223, 0.3022], ["Y", 0.469, 0.3988, 0.6964], ["Y", 0.2706, 0.4782, 0.9462], ["O", 0.1346, 0.7465, 0.4887], ["O", 0.8802, 0.524, 0.7195], ["O", 0.0443, 0.3337, 0.1724], ["O", 0.6204, 0.5411, 0.7176], ["O", 0.3665, 0.8586, 0.2208], ["O", 0.8364, 0.5351, 0.2077], ["O", 0.5485, 0.2368, 0.078], ["O", 0.8444, 0.4477, 0.4647], ["O", 0.3633, 0.5448, 0.5821], ["O", 0.6134, 0.6651, 0.2339], ["Y", 0.2172, 0.6585, 0.642], ["Y", 0.7561, 0.7002, 0.1209], ["O", 0.049, 0.2189, 0.4109], ["O", 0.758, 0.764, 0.7646], ["O", 0.5823, 0.3138, 0.5658], ["Y", 0.631, 0.2129, 0.3724], ["O", 0.249, 0.6668, 0.8242], ["Y", 0.9731, 0.9438, 0.1012], ["Y", 0.1585, 0.3595, 0.5188], ["Y", 0.6407, 0.9089, 0.8342], ["Ca", 0.4113, 0.2623, 0.4635], ["O", 0.0569, 0.495, 0.3912], ["O", 0.8232, 0.7512, 0.5236], ["O", 0.4315, 0.4803, 0.8548], ["O", 0.081, 0.2481, 0.6517], ["Ca", 0.1202, 0.9509, 0.5324], ["O", 0.3612, 0.778, 0.9973], ["O", 0.3237, 0.6166, 0.2829], ["Y", 0.9624, 0.6036, 0.5146], ["Y", 0.0296, 0.6993, 0.8855], ["O", 0.495, 0.0794, 0.5012]]}, "run_times": ["r²SCAN and HSE06 on the channel's crystal in our DFT code (4 atoms): 11 s on 16 vCPUs (Intel Xeon).", "melt, quench and vibrations of the glass with PET-MAD, 6 runs (96 atoms): 1,374 to 2,374 s each on 4 vCPUs (AMD EPYC).", "r²SCAN relaxation of the glass in our DFT code, 6 runs (96 atoms): 204 to 622 s each on 16 vCPUs (AMD EPYC, Intel Xeon).", "levels of the glass in our DFT code, once with HSE06 and twice with dielectric-dependent PBE0, 6 runs (96 atoms): 176 to 250 s each on 16 vCPUs (AMD EPYC).", "melt and quench of the insulator on the channel with PET-MAD, 10 runs (285 atoms): 653 to 2,272 s each on 16 vCPUs (AMD EPYC, Intel Xeon).", "r²SCAN relaxation of the stack in our DFT code, 10 runs (375 atoms): 393 to 1,110 s each on 16 vCPUs (AMD EPYC, Intel Xeon)."]}